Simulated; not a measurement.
{"formula": "C18H16Cl2N4O2S2", "space_group": "P-1", "property": "electric field gradients and quadrupole couplings", "method": {"name": "r²SCAN+rVV10", "program": "dft", "known_error": "In our tests on 74 crystals, 83 quadrupole couplings of various elements lay typically 10% from the measured ones, and within 25% four times in five, though small ones can be far off."}, "notes": ["The gradients are for atoms at rest. Vzz is the tensor's principal value of largest size. A coupling is the size of eQVzz/h, for the isotope's tabulated quadrupole moment Q (Stone, IAEA, INDC(NDS)-0833, 2021). A site's number counts its element's sites in the structure's order.", "Our tests had no ²H, and no ¹⁴N in a molecule. Where water or a CH₃, NH₃ or NH₄ group turns, a measured coupling is an average, and can be far smaller.", "The remaining notes are on the crystal's structure and ground state.", "In a crystal of molecules, the gap in r²SCAN+rVV10 was typically 35 to 45% narrower than by G₀W₀ in our tests."], "caution": "Some of these results are doubtful; see the notes after them.", "structure": {"cell": {"a": 5.954, "b": 8.637, "c": 8.967, "alpha": 89.29, "beta": 92.21, "gamma": 94.24}, "sites": [["C", "2i", 0.0138, 0.3044, 0.1186], ["C", "2i", 0.0455, 0.9322, 0.5452], ["C", "2i", 0.0515, 0.8015, 0.9924], ["C", "2i", 0.0565, 0.4804, 0.7155], ["C", "2i", 0.1414, 0.6008, 0.8239], ["C", "2i", 0.1969, 0.2955, 0.5367], ["C", "2i", 0.274, 0.811, 0.0468], ["C", "2i", 0.3645, 0.6133, 0.8791], ["C", "2i", 0.4303, 0.7176, 0.9915], ["H", "2i", 0.033, 0.0767, 0.3468], ["H", "2i", 0.0678, 0.1243, 0.9628], ["H", "2i", 0.1269, 0.7429, 0.4095], ["H", "2i", 0.1851, 0.3132, 0.1646], ["H", "2i", 0.2277, 0.9517, 0.562], ["H", "2i", 0.3655, 0.4916, 0.6173], ["H", "2i", 0.3991, 0.2749, 0.9619], ["H", "2i", 0.4873, 0.5391, 0.8383], ["O", "2i", 0.1421, 0.5696, 0.2908], ["N", "2i", -0.0014, 0.2133, 0.533], ["N", "2i", 0.2173, 0.4254, 0.6268], ["S", "2i", 0.4211, 0.2519, 0.4416], ["Cl", "2i", 0.3584, 0.9412, 0.1866]], "relaxed_in": "r²SCAN+rVV10", "starting_structure": "a measured one from the Crystallography Open Database"}, "values": {"sites": {"C1": {"Vzz_1e21_V_per_m2": 3.46, "asymmetry": 0.11}, "C2": {"Vzz_1e21_V_per_m2": 3.28, "asymmetry": 0.49}, "C3": {"Vzz_1e21_V_per_m2": 2.35, "asymmetry": 0.27}, "C4": {"Vzz_1e21_V_per_m2": 3.27, "asymmetry": 0.76}, "C5": {"Vzz_1e21_V_per_m2": 1.91, "asymmetry": 0.7}, "C6": {"Vzz_1e21_V_per_m2": 2.37, "asymmetry": 0.93}, "C7": {"Vzz_1e21_V_per_m2": -3.69, "asymmetry": 0.38}, "C8": {"Vzz_1e21_V_per_m2": 3.27, "asymmetry": 0.06}, "C9": {"Vzz_1e21_V_per_m2": 2.36, "asymmetry": 0.21}, "H1": {"Vzz_1e21_V_per_m2": 2.68, "asymmetry": 0.07, "isotope": "2H", "quadrupole_coupling_size_MHz": 0.185, "highest_NQR_line_MHz": 0.142}, "H2": {"Vzz_1e21_V_per_m2": 2.87, "asymmetry": 0.07, "isotope": "2H", "quadrupole_coupling_size_MHz": 0.198, "highest_NQR_line_MHz": 0.152}, "H3": {"Vzz_1e21_V_per_m2": 3.04, "asymmetry": 0.18, "isotope": "2H", "quadrupole_coupling_size_MHz": 0.21, "highest_NQR_line_MHz": 0.167}, "H4": {"Vzz_1e21_V_per_m2": 2.82, "asymmetry": 0.05, "isotope": "2H", "quadrupole_coupling_size_MHz": 0.195, "highest_NQR_line_MHz": 0.149}, "H5": {"Vzz_1e21_V_per_m2": 2.66, "asymmetry": 0.08, "isotope": "2H", "quadrupole_coupling_size_MHz": 0.184, "highest_NQR_line_MHz": 0.141}, "H6": {"Vzz_1e21_V_per_m2": 3.16, "asymmetry": 0.2, "isotope": "2H", "quadrupole_coupling_size_MHz": 0.218, "highest_NQR_line_MHz": 0.175}, "H7": {"Vzz_1e21_V_per_m2": 2.91, "asymmetry": 0.06, "isotope": "2H", "quadrupole_coupling_size_MHz": 0.201, "highest_NQR_line_MHz": 0.154}, "H8": {"Vzz_1e21_V_per_m2": 2.77, "asymmetry": 0.07, "isotope": "2H", "quadrupole_coupling_size_MHz": 0.191, "highest_NQR_line_MHz": 0.147}, "O": {"Vzz_1e21_V_per_m2": -15.4, "asymmetry": 0.13, "isotope": "17O", "quadrupole_coupling_size_MHz": 9.51, "highest_NQR_line_MHz": 2.85}, "N1": {"Vzz_1e21_V_per_m2": -6.45, "asymmetry": 0.51, "isotope": "14N", "quadrupole_coupling_size_MHz": 3.19, "highest_NQR_line_MHz": 2.79}, "N2": {"Vzz_1e21_V_per_m2": -6.92, "asymmetry": 0.43, "isotope": "14N", "quadrupole_coupling_size_MHz": 3.42, "highest_NQR_line_MHz": 2.93}, "S": {"Vzz_1e21_V_per_m2": 20.5, "asymmetry": 0.75, "isotope": "33S", "quadrupole_coupling_size_MHz": 34.4, "highest_NQR_line_MHz": 18.7}, "Cl": {"Vzz_1e21_V_per_m2": 34.8, "asymmetry": 0.14, "Vzz_axis": "towards a neighbouring C", "isotope": "35Cl", "quadrupole_coupling_size_MHz": 68.7, "highest_NQR_line_MHz": 34.5}}}, "ground_state": {"method": "r²SCAN+rVV10", "program": "dft", "energy_above_hull_meV_per_atom": 242, "magnetic_order": "none"}, "notes_on_the_results": {"notes": ["By Löwdin's projections, Cl's p orbital along the axis of Vzz holds 1.26 electrons, and the two across it 1.93 each on average. These counts move charge from anions to cations, so they compare only between sites with like neighbours, and to about 0.03 electron. In our tests such counts followed large changes of a gradient, but not always those of about 10%.", "Where the asymmetry is near 1, Vzz's sign and axis say little.", "The remaining notes are on the crystal's structure and ground state.", "Its volume ends 6% smaller than in the measured structure from which it began. The calculation leaves out thermal and zero-point expansion."]}, "run_times": {"this_property": ["r²SCAN+rVV10 single point with electric field gradients (44 atoms, 90 k-points): 20 s on 16 vCPUs (AMD EPYC).", "r²SCAN+rVV10 single point (44 atoms, 90 k-points): 29 s on 16 vCPUs (AMD EPYC).", "Together these used 13 vCPU-minutes."]}}